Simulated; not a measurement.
{"formula": "SnO2", "space_group": "I4_1/amd", "property": "refractive index and optical absorption", "method": {"name": "r²SCAN by independent particles, moved to HSE06's gap, without excitons, local fields, phonons or spin–orbit coupling", "program": "dft", "known_error": "In our tests on 54 crystals with direct gaps over 1.2 eV, it missed the refractive index measured below the gap by 3% on average, while Abbe numbers were about a quarter too high, and absorption near the edge was often only half the measured."}, "notes": ["The onsets share the error of HSE06's gap. In our tests on 31 oxides and halides of Zn, Cd, Ga, In, Ge, Sn or Sb, HSE06's gap was nearly always narrower than the measured one, by 0.55 eV on average.", "The remaining notes are on the crystal's structure and ground state.", "The gap of an oxide of Zn, Cd, In or tetravalent Sn in r²SCAN is often half the real one."], "structure": {"origin_choice": 2, "cell": {"a": 3.999, "c": 10.202}, "sites": [["Sn", "4a", 0, 0.75, 0.125], ["O", "8e", 0, 0.25, 0.0787]], "relaxed_in": "r²SCAN", "starting_structure": "a calculated one from the Alexandria database"}, "values": {"refractive_index_at_long_wavelengths": 1.86, "electronic_permittivity": 3.46, "refractive_index_at_589_nm": 1.9, "refractive_index_at_589_nm_by_polarisation": {"across c": 1.88, "along c": 1.92}, "birefringence_at_long_wavelengths": 0.043, "birefringence_at_589_nm": 0.044, "abbe_number": 33, "onset_of_direct_absorption_at_1_per_μm_eV": 4.13, "onset_above_band_gap_eV": 0.74, "onset_of_direct_absorption_at_10_per_μm_eV": 4.77, "direct_absorption_at_589_nm_per_μm": 0, "efficiency_of_an_ideal_solar_cell_0.5_μm_thick_by_direct_absorption_percent": 0.0}, "measured": ["Measured on SnO2 (rutile, P42/mnm): electronic permittivity 4 (directional average).", "Measured on SnO2 (rutile, P42/mnm): electronic permittivity 4.", "Measured on SnO2 (P42/mnm): electronic permittivity 4.05 (average over crystal directions).", "Measured on SnO2 (rutile, P42/mnm): refractive index 2.006.", "Measured on SnO2 (cassiterite, P42/mnm): refractive index 1.997 (single crystal, at 589 nm, in the basal plane, 298 K).", "Measured on SnO2 (cassiterite, P42/mnm): refractive index 2.093 (single crystal, at 589 nm, along c).", "Measured on SnO2 (P42/mnm): refractive index 2 (at 589 nm).", "Measured on SnO2 (cassiterite, P42/mnm): refractive index 2.006 (at 585.1 nm, in the basal plane).", "Measured on SnO2 (cassiterite, P42/mnm): refractive index 2.0972 (single crystal, at 585 nm, along c).", "Measured on SnO2 (P42/mnm): refractive index 1.997 (at 589 nm).", "Measured on SnO2 (cassiterite, P42/mnm): refractive index 2 (at 589 nm, in the basal plane, average over natural samples).", "Measured on SnO2 (cassiterite, P42/mnm): refractive index 2.098 (single crystal, at 578 nm, along c, 289 K).", "Measured on SnO2 (cassiterite, P42/mnm): size of the birefringence 0.0973 (at 578 nm, 289 K).", "Measured on SnO2 (cassiterite, P42/mnm): size of the birefringence 0.1 (single crystal, at 589 nm).", "Measured on SnO2 (cassiterite, P42/mnm): size of the birefringence 0.1 (single crystal, natural gem)."], "ground_state": {"method": "r²SCAN", "program": "dft", "energy_above_hull_meV_per_atom": 86, "magnetic_order": "none"}, "notes_on_the_results": {"notes": ["Every transition is moved up by 1.12 eV, which makes the least direct gap 3.87 eV, as in HSE06. The band gap in HSE06 is 3.39 eV, and without phonons nothing is absorbed between the two.", "The transition across r²SCAN's least direct gap, at Γ, is forbidden or nearly so: its Kane energy 2|p|²/m is under 0.01 eV. The first transition at that point whose mean Kane energy is 1 eV or more lies 0.25 eV higher.", "Some polarisation reaches 1 per μm at 4.12 eV, and at 4.44 eV all of them do, a spread of 0.32 eV. By axis, it is first reached at 4.12 eV across c and 4.44 eV along c.", "Up to 11 eV, the mean ε₂, smoothed by 0.1 eV, has peaks of 2.6 at 7.2 eV, 3.2 at 8.3 eV and 4.6 at 10.7 eV.", "The remaining notes are on the crystal's structure and ground state.", "The crystal lies 86 meV per atom above another structure of this formula, one from the Materials Project in space group P4_2/mnm."]}, "run_times": {"this_property": ["HSE06 single point with band energies (6 atoms, 147 k-points, bands at 4 k-points): 9 s on 16 vCPUs (AMD EPYC).", "r²SCAN single point with independent-particle optics (6 atoms, 200 k-points, 100-point k-mesh for the optics, 45 bands, k·p interpolation between the k-points): 18 s on 4 vCPUs (AMD EPYC).", "r²SCAN single point with independent-particle optics (6 atoms, 200 k-points, 1 k-point for the optics, 11 empty bands): 5 s on 4 vCPUs (AMD EPYC).", "Together these used 3.9 vCPU-minutes."]}}